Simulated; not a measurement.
{"formula": "Ru2VGa", "space_group": "Fm-3m", "property": "surface energy and work function", "of": {"face": "(1 1 1)", "terminations": ["Ru, with V at 0.86 Å beneath it as cut", "Ga, with Ru at 0.86 Å beneath it as cut"]}, "method": {"name": "r²SCAN on a slab", "program": "dft", "known_error": "In our r²SCAN tests, work functions were 0.2 eV too low on average and up to 0.7 (37 faces of 16 crystals), and five elements' mean surface energies within 21% of measurement; compounds' are untested."}, "notes": ["The surface stress is rough: in our test on one face of a metal, it went from 0.8 to 1.9 N/m with the mesh and the thickness.", "The cut breaks 25.9 Ru–Ga (2.59 Å), 19.4 Ru–Ru (2.99 Å), 19.4 V–Ga (2.99 Å) and 12.9 Ru–V (2.59 Å) bonds per nm², for the two new faces together.", "The slab's two sides differ, so its energy and stress are their means, and any pair of numbers is in the order of the terminations.", "The slab is bare and stoichiometric. A learned potential (PET-OMat) chose its cut and starting positions, from which r²SCAN relaxed it, with its middle held. A reconstruction may have been missed, and no other thickness was tried."], "structure": {"cell": {"a": 5.973}, "sites": [["Ru", "8c", 0.25, 0.25, 0.25], ["V", "4a", 0, 0, 0], ["Ga", "4b", 0.5, 0.5, 0.5]], "relaxed_in": "r²SCAN", "starting_structure": "a calculated one from the Materials Cloud three-dimensional crystals database, as copied in the data set Massive Atomic Diversity", "slab": {"atoms": 20, "thickness_A": 17.2, "surface_cell": {"a": 4.22, "b": 4.22, "gamma": 120.0}}}, "values": {"mean_surface_energy_J_per_m2": 3.25, "work_function_eV": [4.53, 5.02], "mean_tensile_surface_stress_averaged_over_directions_N_per_m": 3.0, "outer_atoms_move_out_from_slab_middle_A": [{"Ru": -0.11}, {"Ga": -0.12}]}, "ground_state": {"method": "r²SCAN", "program": "dft", "energy_above_hull_meV_per_atom": 0, "magnetic_order": "none"}, "notes_on_the_results": {"notes": ["Another cut of this face gives 3.15 J/m², as the mean of its two sides.", "Another cut of this face gives 3.21 J/m²."]}, "run_times": {"this_property": ["The learned potential PET-OMat, first guess at the structure, which DFT may not use (4 atoms): 9 s on 4 vCPUs (AMD EPYC).", "The learned potential PET-OMat, screening and relaxations of candidate slabs, 3 runs (at most 112 atoms): from 24 s (1 face) to 49 s (7 faces) on 16 vCPUs, summing to 1.8 min.", "r²SCAN relaxation in a fixed cell, 6 runs (cell with vacuum): from 16 s (20 atoms, 81 k-points, 4 steps) to 1.7 min (40 atoms, 45 k-points, 7 steps) on 16 vCPUs (AMD EPYC), summing to 4.7 min.", "r²SCAN single point, 7 runs: from 19 s (20 atoms, 169 k-points, cell with vacuum) to 2.1 min (40 atoms, 104 k-points, cell with vacuum) on 16 vCPUs (AMD EPYC), summing to 6.2 min.", "r²SCAN single point, 4 runs: from 34 s (4 atoms, 3,211 k-points) to 73 s (4 atoms, 4,030 k-points) on 4 vCPUs (AMD EPYC), summing to 3.5 min.", "Together these used 3.6 vCPU-hours.", "These runs were for 6 cuts of its faces together."]}}